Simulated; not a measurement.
{"formula": "Fe3Zn5", "space_group": "Cmmm", "property": "magnetic ground state among collinear orders", "method": {"name": "r²SCAN", "program": "dft", "known_error": "On metals of V to Ni other than oxides and halides in our tests, it told rightly whether a magnet has a net moment or is an antiferromagnet in 82 of 96, made strong magnets' net moments 14% too large on average, and gave moments to 13 of 22 that have no magnetic order. Its competing phases and elements may have used one too. Put on one zero, their energies agreed within 0.13 meV per atom in nine of ten, but about one magnetic run in fifty ended in another state."}, "notes": ["The moments are spins alone, and a site's is that within a sphere whose radius is about 0.4 of its atom's shortest bond.", "A label such as Fe1 counts that element's sites, in the structure's order.", "Moments that are too large can reverse the polarisation's sign, as they do in iron.", "r²SCAN puts the magnetic metals Cr, Fe and Co too low in energy beside many of their compounds, so one that has been made can seem unstable, most of all where that element is among its competing phases.", "In our tests r²SCAN made most magnetic metals' net moments too large, a few by over half. A weak moment can be several times too large, and even a large one may not be real."], "caution": "Some of these results are doubtful; see the notes after them.", "structure": {"cell": {"a": 7.299, "b": 7.7, "c": 3.646}, "sites": [["Fe", "2a", 0, 0, 0], ["Fe", "4h", 0.2423, 0, 0.5], ["Zn", "2b", 0.5, 0, 0], ["Zn", "4e", 0.25, 0.25, 0], ["Zn", "4j", 0, 0.2472, 0.5]], "relaxed_in": "r²SCAN", "starting_structure": "a calculated one from the Alexandria database"}, "values": {"magnetic_order": "ferromagnetic", "kind_of_order_is_decided_in_this_method": true, "net_moment_μB_per_formula_unit": 7.28, "magnetisation_T": 0.83, "site_moments_μB": {"Fe1": 2.69, "Fe2": 2.64, "Zn1": -0.04, "Zn2": -0.07, "Zn3": -0.07}, "spin_polarisation_at_fermi_level_percent": -12, "list_of_orders": [{"order": "parallel spins", "energy_meV_per_magnetic_atom": 0}, {"order": "spins opposed in none of the Fe1–Fe2 pairs at 2.54 Å, all of the Fe2–Fe2 pairs at 3.77 Å and half at 3.87 Å", "energy_meV_per_magnetic_atom": 36}, {"order": "spins opposed in none of the Fe1–Fe2 pairs at 2.54 Å, none of the Fe2–Fe2 pairs at 3.77 Å and all at 3.87 Å", "energy_meV_per_magnetic_atom": 57}, {"order": "spins opposed in all of the Fe1–Fe2 pairs at 2.54 Å, none of the Fe2–Fe2 pairs at 3.77 Å and none at 3.87 Å", "energy_meV_per_magnetic_atom": 298}]}, "ground_state": {"method": "r²SCAN", "program": "dft", "energy_above_hull_meV_per_atom": 18}, "notes_on_the_results": {"notes": ["By their coarse meshes of k-points, the list's energies can be several meV off.", "The polarisation is averaged over about 0.1 eV, and is negative since it favours the minority spin.", "This is the lowest state found from 15 collinear starts. The list's distances and energies, per Fe, are from rougher runs with fewer k-points, on the structure relaxed from parallel spins. With the two compared states relaxed and with the full k-points, the best other state lies 33 meV per Fe higher. The list leaves out further states, from +165 up."]}}